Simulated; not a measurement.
{"formula": "Pb3Fe2(PO4)4", "space_group": "P2_1/c", "property": "relaxed structure and formation energy", "method": {"name": "r²SCAN+U (U = 2.5 eV on Fe)", "program": "dft", "known_error": "On oxides and halides with a U in our tests, it missed measured formation enthalpies by 0.03 eV per atom and volumes by 1% on average. Its competing phases and elements may have used any of our builds. Put on one zero, their energies agreed within 0.13 meV per atom in nine of ten, but about one magnetic run in fifty ended in another state."}, "notes": ["A learned potential took the relaxation's first steps, and DFT finished it. No distortion of lower symmetry was looked for, except any that an order of spins or orbitals brings, so the crystal may be unstable against one.", "The values with spin–orbit coupling rest on a further run, with no atom moved and the spins started along c. All the others leave it out. In our tests on four compounds of Pb, formation energies lay 0.12 eV per atom below measured enthalpies on average without the coupling, and 0.03 below with it.", "The hull is built from a list of measured and predicted phases of these elements, in the same method. Most of those were relaxed by a learned potential and then loosely by DFT, which in a few left the potential's cell as it was.", "The energies of the metals with a U, and of O₂, F₂ and Cl₂, each have a shift that is fitted to measured formation enthalpies.", "A label such as Pb1 counts that element's sites, in the structure's order.", "The formation energy is relative to fcc Pb, Fe's fitted energy, black P (measured enthalpies usually start from red P or else from white P, which lies higher) and O₂'s fitted energy.", "Our list of phases has no other structure of this formula, so none was compared.", "In our tests on oxides, the gap in r²SCAN with a U missed measured ones by 0.5 eV on average, and was about as often too wide as too narrow.", "r²SCAN+U can choose the wrong magnetic order, or give one to a crystal that really has none."], "structure": {"cell": {"a": 9.033, "b": 9.1, "c": 9.358, "beta": 116.87}, "sites": [["Pb", "2a", 0, 0, 0], ["Pb", "4e", 0.3011, 0.208, 0.5326], ["Fe", "4e", 0.2462, 0.6327, 0.2428], ["P", "4e", 0.0191, 0.6375, 0.8437], ["P", "4e", 0.4258, 0.5886, 0.6394], ["O", "4e", 0.0789, 0.0034, 0.756], ["O", "4e", 0.0911, 0.7062, 0.7367], ["O", "4e", 0.0984, 0.2537, 0.1325], ["O", "4e", 0.1575, 0.5893, 0.0063], ["O", "4e", 0.3133, 0.0422, 0.1257], ["O", "4e", 0.389, 0.0469, 0.758], ["O", "4e", 0.3955, 0.6477, 0.4765], ["O", "4e", 0.4053, 0.7146, 0.7399]], "relaxed_in": "r²SCAN+U (U = 2.5 eV on Fe)", "before_relaxation": {"source": "a measured one from the Crystallography Open Database", "space_group": "P2_1/c", "cell": {"a": 9.007, "b": 9.057, "c": 9.306, "beta": 116.88}, "sites": [["Pb", "2a", 0, 0, 0], ["Pb", "4e", 0.3003, 0.2066, 0.5296], ["Fe", "4e", 0.2472, 0.6316, 0.2453], ["P", "4e", 0.0172, 0.6394, 0.8454], ["P", "4e", 0.4229, 0.5897, 0.6372], ["O", "4e", 0.077, 0.004, 0.752], ["O", "4e", 0.089, 0.701, 0.738], ["O", "4e", 0.093, 0.246, 0.127], ["O", "4e", 0.161, 0.595, 0], ["O", "4e", 0.321, 0.041, 0.131], ["O", "4e", 0.382, 0.041, 0.757], ["O", "4e", 0.389, 0.653, 0.471], ["O", "4e", 0.401, 0.714, 0.737]]}}, "values": {"formation_energy_eV_per_atom": -2.203, "energy_above_hull_meV_per_atom": 0, "band_gap_eV": 2.68, "gap_is_direct": false, "least_direct_gap_eV": 2.69, "density_g_per_cm3": 5.39, "volume_Å3_per_atom": 13.72, "magnetic_order": "antiferromagnetic", "kind_of_order_is_decided_in_this_method": true, "net_moment_μB_per_formula_unit": 0.0, "formation_energy_with_spin_orbit_eV_per_atom": -2.161, "band_gap_with_spin_orbit_eV": 2.64, "dimensions_of_bonding": 3, "is_polar": false, "nearest_neighbours_Å": {"P–O": 1.52, "Fe–O": 1.99, "Pb–O": 2.39}, "neighbours": {"Pb1": "8 O at 2.56 to 2.73 Å [distorted PbO₈ cube]", "Pb2": "5 O (4 at 2.39 to 2.54 and 1 at 2.96 Å) [1 more O at 3.07 Å]", "Fe": "6 O at 1.99 to 2.05 Å [FeO₆ octahedron, angles 80 to 101°]", "P1 and P2": "4 O at 1.52 to 1.55 Å", "O1, O2 and O4": "1 P at 1.53 to 1.55 Å, 1 Fe at 2.00 to 2.02 Å (P–O–Fe 134 to 141°) and 1 Pb at 2.68 to 2.96 Å", "O3 and O5": "1 P at 1.53 to 1.54 Å and 2 Pb at 2.42 to 2.58 Å", "O6 and O8": "1 P at 1.55 Å, 1 Fe at 2.01 to 2.05 Å (P–O–Fe 135 to 144°) and 1 Pb at 2.39 to 2.54 Å", "O7": "1 P at 1.52 Å and 1 Fe at 1.99 Å (P–O–Fe 143°)"}, "shortest_distances_of_other_pairs_Å": {"Pb–P": 3.14, "Pb–Pb": 3.71, "Pb–Fe": 3.82}, "lowest_mixture_of_other_formulas": [{"formula": "PbFe3O(PO4)3", "space_group": "P2_1/m", "share_of_atoms": 0.4, "formation_energy_eV_per_atom": -2.161, "structure_is_from": "the Materials Project"}, {"formula": "Pb3(PO4)2", "space_group": "C2/c", "share_of_atoms": 0.39, "formation_energy_eV_per_atom": -2.159, "structure_is_from": "the Materials Project"}, {"formula": "PbFe2(P2O7)2", "space_group": "P-1", "share_of_atoms": 0.21, "formation_energy_eV_per_atom": -2.263, "structure_is_from": "the Materials Project"}], "energy_above_that_mixture_meV_per_atom": -21}, "measured": ["Measured at an unlisted temperature: a = 9.007 Å, b = 9.057 Å, c = 9.306 Å and β = 116.88° (Malakho et al., Solid State Sciences 7, 397, 2005; COD 1534937). The relaxed volume is 1.3% larger. In the measured cell, the relaxed fractional coordinates put every atom within 0.10 Å of its measured place.", "Measured: volume 13.54 Å³/atom (diffraction)."], "notes_on_the_results": {"notes": ["Through its 8 O, Pb1 shares edges with 2 Pb and 2 P, and corners with 4 Fe and 4 P. Through its 5 O, Pb2 shares edges with 1 Pb, 1 Fe and 1 P, and corners with 1 Fe and 3 P. Through its 6 O, Fe shares an edge with 1 Pb, and corners with 3 Pb and 6 P. Through its 4 O, P1 shares an edge with 1 Pb, and corners with 3 Pb and 3 Fe. Through its 4 O, P2 shares an edge with 1 Pb, and corners with 2 Pb and 3 Fe.", "The relaxed crystal is itself among the listed phases, one from the Materials Project, and the Materials Project or the COD lists a sample in its space group.", "Occupations of the d shells' natural orbitals, out of 1 for each spin, with U = 2.5 eV on Fe: Fe, majority 1.00 × 2, 0.99 × 3 and minority 0.22 × 2, 0.09, 0.08 × 2.", "The band gap is indirect, from a point near k = (0, 0.33, 0) to the zone-boundary point k = (0.5, 0.5, 0). The least direct gap lies at a point near k = (0, 0.33, 0). Here k is in the reciprocal axes of the conventional cell."]}, "run_times": {"relaxation_and_ground_state": ["The learned potential PET-OMat, first guess at the structure, which DFT may not use (50 atoms): 21 s on 4 vCPUs (AMD EPYC).", "r²SCAN+U single point, 20 runs (spin-polarised): from 12 s (50 atoms, 12 k-points, light settings) to 76 s (50 atoms, 60 k-points) on 16 vCPUs (AMD EPYC), summing to 8.0 min.", "r²SCAN+U relaxation (50 atoms, 16 k-points, spin-polarised, 7 steps): 47 s on 16 vCPUs (AMD EPYC).", "r²SCAN+U single point (50 atoms, 12 k-points, light settings): 51 s on 4 vCPUs (AMD EPYC).", "r²SCAN+U single point with band energies, 3 runs (50 atoms, spin-polarised): from 31 s (12 k-points, bands at 14 k-points) to 2.7 min (60 k-points, bands at 70 k-points) on 16 vCPUs (AMD EPYC), summing to 5.3 min.", "r²SCAN+U+SOC single point with band energies (50 atoms, 12 k-points, bands at 14 k-points): 89 s on 16 vCPUs (AMD EPYC).", "Together these used 4.2 vCPU-hours."]}}